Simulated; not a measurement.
{"formula": "Yb2Cr2C3", "space_group": "C2/m", "property": "surface energy and work function", "of": {"face": "(2 0 -1)", "terminations": ["Yb, with C at 0.46 Å beneath it as cut", "C, with Cr at 0.17 Å beneath it as cut"]}, "method": {"name": "r²SCAN on a slab", "program": "dft", "known_error": "In our r²SCAN tests on four faces of Fe and Ni, work functions were 0.25 to 1.0 eV too low, and Fe's mean surface energy matched measurement; other magnets' are untested."}, "notes": ["The slab was started in the crystal's magnetic order, and no other was tried at the face.", "The surface stress is rough: in our test on one face of a metal, it went from 0.8 to 1.9 N/m with the mesh and the thickness.", "The moments are sizes, for each element's outermost atoms, however deep those lie. Each is within a sphere whose radius is about 0.4 of its atom's shortest bond, so a change in that bond at the face changes the value by that alone.", "The cut breaks 22.6 Yb–Cr (2.98 to 3.11 Å), 18.1 Yb–C (2.45 to 2.97 Å), 4.5 Cr–C (1.85 Å) and 4.5 Yb–Yb (3.29 Å) bonds per nm², for the two new faces together.", "The slab's two sides differ, so its energy and stress are their means, and any pair of numbers is in the order of the terminations.", "The slab is bare and stoichiometric. A learned potential (PET-OMat) chose its cut and starting positions, from which r²SCAN relaxed it, with its middle held. A reconstruction may have been missed, and no other thickness was tried.", "The values leave out spin–orbit coupling.", "The remaining notes are on the crystal's structure and ground state.", "r²SCAN binds trivalent Yb too weakly, by about 0.6 eV for each Yb atom beyond its usual error, and divalent YbCl₂ by 0.4, in our tests against measurement. It also puts Yb's filled 4f levels too high, which narrows the gap of a compound of divalent Yb or closes it.", "r²SCAN can give a metal moments that are too large, or that the real one lacks, and can choose the wrong order."], "caution": "Some of these results are doubtful; see the notes after them.", "structure": {"cell": {"a": 10.198, "b": 3.473, "c": 5.482, "beta": 106.07}, "sites": [["Yb", "4i", 0.3975, 0, 0.6854], ["Cr", "4i", 0.1579, 0, 0.8957], ["C", "2a", 0, 0, 0], ["C", "4i", 0.3016, 0, 0.2229]], "relaxed_in": "r²SCAN", "starting_structure": "a calculated one from the Materials Project", "slab": {"atoms": 42, "thickness_A": 12.7, "surface_cell": {"a": 3.47, "b": 12.74, "gamma": 90.0}}}, "values": {"mean_surface_energy_J_per_m2": 1.7, "work_function_eV": [2.94, 4.21], "mean_tensile_surface_stress_averaged_over_directions_N_per_m": -0.6, "outer_atoms_move_out_from_slab_middle_A": [{"Yb": -0.06}, {"C": -0.28}], "moment_within_spheres_of_topmost_atoms_μB": [{"Cr": 0.13}, {"Cr": 2.59}], "their_moment_within_spheres_in_the_crystal_μB": [{"Cr": 0.7}, {"Cr": 0.7}]}, "ground_state": {"method": "r²SCAN", "program": "dft", "energy_above_hull_meV_per_atom": 0, "magnetic_order": "antiferromagnetic", "kind_of_order_is_decided_in_this_method": false}, "notes_on_the_results": {"notes": ["Another cut of this face, which the learned potential puts about as low or lower, wasn't calculated to the end or failed a check.", "The remaining notes are on the crystal's structure and ground state.", "The magnetic order is undecided, since the lowest states are too close to rank with confidence.", "Spin–orbit coupling takes the ground state's density of states at the Fermi level from 0.51 to 0.94 per eV per atom. So large a change may come from a sharp peak, and is then unreliable."]}, "run_times": {"this_property": ["The learned potential PET-OMat, first guess at the structure, which DFT may not use (14 atoms): 8 s on 4 vCPUs (AMD EPYC).", "The learned potential PET-OMat, screening and relaxations of candidate slabs, 4 runs: from 43 s (at most 111 atoms, 1 face) to 5.1 min (at most 96 atoms, 13 faces) on 16 vCPUs, summing to 8.8 min.", "r²SCAN relaxation in a fixed cell, 6 runs (spin-polarised, cell with vacuum): from 56 s (14 atoms, 121 k-points, 6 steps) to 23 min (84 atoms, 24 k-points, 10 steps) on 16 vCPUs, summing to 52 min.", "r²SCAN single point, 10 runs (spin-polarised): from 48 s (14 atoms, 1,280 k-points) to 13 min (84 atoms, 40 k-points, cell with vacuum) on 16 vCPUs, summing to 41 min.", "Together these used 27 vCPU-hours.", "These runs were for 5 cuts of its faces together."]}}